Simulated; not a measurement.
{"formula": "AcOCl", "space_group": "P4/nmm", "property": "refractive index and optical absorption", "method": {"name": "r²SCAN by independent particles, moved to HSE06's gap, without excitons, local fields, phonons or spin–orbit coupling", "program": "dft", "known_error": "In our tests on 54 crystals with direct gaps over 1.2 eV, it missed the refractive index measured below the gap by 3% on average, while Abbe numbers were about a quarter too high, and absorption near the edge was often only half the measured."}, "notes": ["The remaining notes are on the crystal's structure and ground state.", "The gap in r²SCAN is typically 20 to 30% too narrow, by our tests."], "caution": "Some of these results are doubtful; see the notes after them.", "values": {"refractive_index_at_long_wavelengths": 1.92, "electronic_permittivity": 3.69, "refractive_index_at_589_nm": 1.95, "refractive_index_at_589_nm_by_polarisation": {"across c": 1.95, "along c": 1.94}, "birefringence_at_long_wavelengths": 0.015, "birefringence_at_589_nm": 0.016, "abbe_number": 49, "onset_of_direct_absorption_at_1_per_μm_eV": 6.67, "onset_above_band_gap_eV": 0.87, "onset_of_direct_absorption_at_10_per_μm_eV": 7.39, "direct_absorption_at_589_nm_per_μm": 0, "efficiency_of_an_ideal_solar_cell_0.5_μm_thick_by_direct_absorption_percent": 0.0}, "structure": {"origin_choice": 2, "cell": {"a": 4.258, "c": 7.138}, "sites": [["Ac", "2c", 0.25, 0.25, 0.1775], ["O", "2a", 0.75, 0.25, 0], ["Cl", "2c", 0.25, 0.25, 0.632]], "relaxed_in": "r²SCAN", "starting_structure": "a measured one from the Crystallography Open Database"}, "ground_state": {"method": "r²SCAN", "program": "dft", "energy_above_hull_meV_per_atom": 0, "magnetic_order": "none"}, "notes_on_the_results": {"notes": ["Every transition is moved up by 0.92 eV, which makes the least direct gap 5.82 eV, as in HSE06. The band gap in HSE06 is 5.80 eV, and without phonons nothing is absorbed between the two.", "The transition across r²SCAN's least direct gap, at Γ, is forbidden or nearly so: its Kane energy 2|p|²/m is under 0.01 eV. The first transition at that point whose mean Kane energy is 1 eV or more lies 0.83 eV higher.", "Direct absorption that is under 1 per μm, but can still matter in a thick piece, begins at the least direct gap of 5.82 eV.", "Some polarisation reaches 1 per μm at 6.66 eV, and at 7.07 eV all of them do, a spread of 0.41 eV. By axis, it is first reached at 6.66 eV across c and 7.07 eV along c.", "Up to 13 eV, the mean ε₂, smoothed, has a peak of 11 at 9.3 eV.", "Spin–orbit coupling, which is left out, narrows the least direct gap by 0.11 eV, and may move the onsets by as much.", "The onsets share the error of HSE06's gap. In our tests on crystals other than halides to which it gave 4 to 6 eV, HSE06 missed 14 measured band gaps by 0.4 eV on average, nearly always too narrow, and 28 edges of absorption by as much, either way."]}, "run_times": {"this_property": ["HSE06 single point with band energies (6 atoms, 75 k-points, bands at 8 k-points): 3.6 min on 16 vCPUs (AMD EPYC).", "r²SCAN single point with independent-particle optics, 2 runs (6 atoms, 128 k-points): 7 s (1 k-point for the optics, 39 empty bands) and 69 s (50 empty bands) on 4 vCPUs (AMD EPYC).", "Together these used 62 vCPU-minutes."]}}